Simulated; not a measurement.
{"formula": "Nb3P", "space_group": "P4_2/n", "property": "surface energy and work function", "of": {"face": "(1 1 0)", "termination": "Nb, with Nb at 0.27 Å and Nb at 0.45 Å beneath it as cut"}, "method": {"name": "r²SCAN on a slab", "program": "dft", "known_error": "In our r²SCAN tests, work functions were 0.2 eV too low on average and up to 0.7 (37 faces of 16 crystals), and five elements' mean surface energies within 21% of measurement; compounds' are untested."}, "notes": ["The surface stress is rough: in our test on one face of a metal, it went from 0.8 to 1.9 N/m with the mesh and the thickness.", "The cut breaks 38.2 Nb–Nb (2.81 to 3.52 Å) and 16.4 Nb–P (2.55 to 2.88 Å) bonds per nm², for the two new faces together.", "The slab is bare and stoichiometric. A learned potential (PET-OMat) chose its cut and starting positions, from which r²SCAN relaxed it. A reconstruction may have been missed, and no other thickness was tried."], "structure": {"origin_choice": 2, "cell": {"a": 10.14, "c": 5.115}, "sites": [["Nb", "8g", 0.0364, 0.5587, 0.2383], ["Nb", "8g", 0.1048, 0.2371, 0.0169], ["Nb", "8g", 0.1534, 0.664, 0.7239], ["P", "8g", 0.0431, 0.2255, 0.5211]], "relaxed_in": "r²SCAN", "starting_structure": "a calculated one from the Materials Project", "slab": {"atoms": 64, "thickness_A": 14.3, "surface_cell": {"a": 5.12, "b": 14.34, "gamma": 90.0}}}, "values": {"surface_energy_J_per_m2": 1.99, "work_function_eV": 3.4, "tensile_surface_stress_averaged_over_directions_N_per_m": 1.3, "outer_atoms_move_out_from_slab_middle_A": {"Nb": -0.24}}, "ground_state": {"method": "r²SCAN", "program": "dft", "energy_above_hull_meV_per_atom": 0, "magnetic_order": "none"}, "run_times": {"this_property": ["The learned potential PET-OMat, first guess at the structure, which DFT may not use (32 atoms): 15 s on 4 vCPUs (AMD EPYC).", "The learned potential PET-OMat, screening and relaxations of candidate slabs, 4 runs: from 31 s (at most 112 atoms, 1 face) to 2.6 min (at most 112 atoms, 10 faces) on 16 vCPUs, summing to 5.7 min.", "r²SCAN relaxation in a fixed cell (64 atoms, 24 k-points, cell with vacuum, 7 steps): 72 s on 16 vCPUs (AMD EPYC).", "r²SCAN single point, 2 runs: 74 s (32 atoms, 440 k-points) and 84 s (64 atoms, 44 k-points, cell with vacuum) on 16 vCPUs.", "r²SCAN single point, 2 runs (32 atoms): 4.6 min (468 k-points) and 10 min (462 k-points) on 4 vCPUs (Intel Xeon).", "r²SCAN relaxation in a fixed cell, 2 runs (64 atoms, cell with vacuum, 7 steps): 77 s (16 k-points) and 3.1 min (32 k-points) on 16 vCPUs (AMD EPYC).", "r²SCAN single point, 2 runs (64 atoms, cell with vacuum): 82 s (36 k-points) and 2.5 min (66 k-points) on 16 vCPUs (AMD EPYC).", "Together these used 5.7 vCPU-hours.", "These runs were for 3 cuts of its faces together."]}}